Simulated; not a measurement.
{"formula": "Ti6O11", "space_group": "P-1", "property": "a calculation that gave no result", "of": {"calculation": "a swap", "settings": {"elements": "electronegative"}}, "method": {"name": "a swap, for the crystal as relaxed in r²SCAN+U (U = 1.4 eV on Ti)", "program": "dft"}, "notes": ["Those differ slightly, which adds to the error of any difference between the runs, and can by itself fail a check.", "The remaining notes are on the crystal's structure and ground state.", "r²SCAN+U can choose the wrong magnetic order, or give one to a crystal that really has none.", "A U can give moments to a compound with one d electron that really has none, as it does the metal SrVO₃, and VO₂, whose ions really pair."], "caution": "The crystal's structure or ground state is in some doubt; see the notes after the results.", "structure": {"cell": {"a": 5.601, "b": 7.152, "c": 9.72, "alpha": 89.73, "beta": 79.42, "gamma": 71.28}, "sites": [["Ti", "2i", 0.1783, 0.3033, 0.0685], ["Ti", "2i", 0.1863, 0.8009, 0.0638], ["Ti", "2i", 0.2269, 0.366, 0.4175], ["Ti", "2i", 0.2213, 0.8651, 0.4183], ["Ti", "2i", 0.3094, 0.4318, 0.7593], ["Ti", "2i", 0.3163, 0.9357, 0.7552], ["O", "2i", 0.0038, 0.6035, 0.1074], ["O", "2i", 0.052, 0.9269, 0.2433], ["O", "2i", 0.1022, 0.1465, 0.4729], ["O", "2i", 0.1218, 0.484, 0.6128], ["O", "2i", 0.1907, 0.6999, 0.856], ["O", "2i", 0.2156, 0.0331, 0.9645], ["O", "2i", 0.3486, 0.2356, 0.2197], ["O", "2i", 0.369, 0.5773, 0.3467], ["O", "2i", 0.4014, 0.8032, 0.5775], ["O", "2i", 0.4337, 0.1445, 0.7043], ["O", "2i", 0.4814, 0.328, 0.9302]], "relaxed_in": "r²SCAN+U (U = 1.4 eV on Ti)", "starting_structure": "a measured one from the Crystallography Open Database"}, "ground_state": {"method": "r²SCAN+U", "program": "dft", "energy_above_hull_meV_per_atom": 4, "magnetic_order": "antiferromagnetic", "kind_of_order_is_decided_in_this_method": false}, "notes_on_the_results": {"notes": ["It was stopped before it finished.", "The remaining notes are on the crystal's structure and ground state.", "The magnetic order is undecided, since the lowest states are too close to rank with confidence."]}, "run_times": {"this_calculation": ["Choice of a supercell: 1 s on 16 vCPUs (Intel Xeon).", "The learned potential PET-OMat, relaxations of a supercell with an antisite pair (204 atoms, 94 defect positions): 12 min on 16 vCPUs (Intel Xeon).", "r²SCAN+U relaxation in a fixed cell, 39 runs (204 atoms, 6 k-points, spin-polarised): from 12 min (5 steps) to 2.3 h (47 steps) on 16 vCPUs (AMD EPYC), summing to 49 h.", "r²SCAN+U relaxation in a fixed cell, 2 runs (204 atoms, 6 k-points, spin-polarised): 61 min (60 steps) and 81 min (58 steps) on 32 vCPUs (AMD EPYC).", "r²SCAN+U relaxation in a fixed cell, with its SCF unconverged, 12 runs (204 atoms, 6 k-points, spin-polarised): from 43 min to 3.3 h (9 steps) on 32 vCPUs (AMD EPYC), summing to 18 h.", "r²SCAN+U single point, 25 runs (spin-polarised): from 62 s (68 atoms, 18 k-points) to 19 min (204 atoms, 6 k-points) on 16 vCPUs, summing to 4.2 h.", "r²SCAN+U single point (204 atoms, 6 k-points, spin-polarised): 17 min on 32 vCPUs (AMD EPYC).", "r²SCAN+U relaxation in a fixed cell, unfinished, 2 runs (204 atoms, 6 k-points, spin-polarised): 5.0 h each on 32 vCPUs (AMD EPYC).", "r²SCAN+U relaxation in a fixed cell, unconverged, 3 runs (204 atoms, 6 k-points, spin-polarised, 61 steps): 1.8 to 2.6 h each on 16 vCPUs (AMD EPYC), summing to 6.8 h.", "r²SCAN+U relaxation in a fixed cell, unconverged (204 atoms, 6 k-points, spin-polarised, 60 steps): 63 min on 32 vCPUs (AMD EPYC).", "r²SCAN+U relaxation in a fixed cell (204 atoms, 6 k-points, spin-polarised, 14 steps): 2.2 h on 32 vCPUs (AMD EPYC).", "r²SCAN+U single point, 45 runs (204 atoms, 6 k-points, spin-polarised): 15 to 95 min each on 32 vCPUs (AMD EPYC), summing to 17 h.", "r²SCAN+U single point, with its SCF unconverged (204 atoms, 6 k-points, spin-polarised): 60 min on 32 vCPUs (AMD EPYC).", "Together these used 2621 vCPU-hours."]}}